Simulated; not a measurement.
{"formula": "SnNbF6", "space_group": "C2/m", "property": "effective masses", "method": {"name": "r²SCAN without spin–orbit coupling or phonons, as the bare bands' conductivity masses, averaged over each edge's carriers at 300 K", "program": "The DFT code and BoltzTraP2 26.3.1"}, "notes": ["A carrier's mass is the harmonic mean over directions.", "The distance to the next band is the least at one k-point, among the states within 0.1 eV of the edge.", "A density-of-states mass is that of one band with both spins which would hold as many carriers.", "Spin–orbit coupling on its heavy atoms can change the masses markedly.", "The moments are held in their order, which a real crystal may have lost at 300 K. Another order, even of nearly the same energy, can halve or double a heavy mass.", "Coordinates of k are in the reciprocal axes of the conventional cell.", "The remaining notes are on the crystal's structure and ground state.", "r²SCAN can choose the wrong magnetic order, or give one to a crystal that really has none."], "caution": "Some of these results are doubtful; see the notes after them.", "structure": {"cell": {"a": 9.498, "b": 6.351, "c": 5.717, "beta": 120}, "sites": [["Sn", "2a", 0, 0, 0], ["Nb", "2d", 0, 0.5, 0.5], ["F", "4i", 0.2653, 0, 0.3929], ["F", "8j", 0.0587, 0.2723, 0.7701]], "relaxed_in": "r²SCAN", "starting_structure": "a calculated one from the Alexandria database"}, "values": {"electron_mass_mₑ": 4.6, "electron_masses_by_direction_mₑ": {"along b": 3.2, "along c": 5.1, "normal to the bc plane": 7.1}, "electron_density_of_states_mass_mₑ": 2.6, "effective_density_of_conduction_states_at_300_K_per_cm3": 1e+20, "conduction_bottom_at": "zone-boundary point k = (0, 0, 0.5)", "distance_to_the_next_conduction_band_of_its_spin_eV": 0.01, "distance_to_the_conduction_bottom_of_the_other_spin_eV": 0.45, "hole_mass_mₑ": 7.8, "hole_masses_by_direction_mₑ": {"at 11° from the normal to the bc plane": 3.1, "at 11° from c": 28, "along b": 34}, "hole_density_of_states_mass_mₑ": 10, "effective_density_of_valence_states_at_300_K_per_cm3": 8.2e+20, "valence_top_at": "zone-boundary point k = (1, 0, 0)", "distance_to_the_next_valence_band_of_its_spin_eV": 2.74, "distance_to_the_valence_top_of_the_other_spin_eV": 2.78}, "ground_state": {"method": "r²SCAN", "program": "dft", "energy_above_hull_meV_per_atom": 100, "magnetic_order": "ferromagnetic", "kind_of_order_is_decided_in_this_method": false}, "notes_on_the_results": {"notes": ["The gap of these bands, 0.64 eV, is well under HSE06's, 2.11, so their edges may be other states than the real ones, or have other shapes.", "The remaining notes are on the crystal's structure and ground state.", "The magnetic order is undecided, since the lowest states are too close to rank with confidence.", "The gap depends on the order: in r²SCAN and on the same k-points, another state, with opposed spins and no net moment, has a gap that is 0.16 eV wider.", "Without a U, the gap in r²SCAN of a compound with moments on an open d shell can be several times too narrow."], "on_the_method": {"known_error": "We have no test on magnets or on bands as narrow as its electrons' and holes', whose masses depend strongly on the functional, and whose real carriers often hop as small polarons."}}, "run_times": {"this_property": ["r²SCAN single point with band energies, 6 runs (8 atoms, 294 k-points, spin-polarised): from 9 s (bands at 5 k-points) to 21 s (bands at 297 k-points) on 16 vCPUs, summing to 83 s.", "BoltzTraP2, band interpolation and Boltzmann transport (8 atoms, 4 bands, 359 irreducible k-points): 8 s on 4 vCPUs (Intel Xeon).", "Together these used 23 vCPU-minutes."]}}